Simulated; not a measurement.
{"formula": "Be3Mn4Si3O12S", "space_group": "P-43n", "property": "relaxed structure and ground state", "method": {"name": "PBE0", "program": "dft", "in_general": "The crystal is relaxed with density functional theory in a plane-wave PAW code, using PBE0, a hybrid functional with a quarter of exact exchange, with spin. DFT starts from a learned potential's guess (PET-MAD or PET-OMat) where that lies near the starting structure, and from the starting structure too where the guess goes far. A few collinear magnetic orders are tried wherever a moment survives, and the relaxation keeps the starting symmetry unless such an order lowers it. All this is at 0 K, for perfectly ordered crystals, without zero-point energy, spin–orbit coupling, a Hubbard U or long-range dispersion forces. Here r²SCAN relaxes each crystal first and searches its magnetic orders. PBE0 then relaxes it again on a coarser k-mesh, and its energy is corrected to the usual mesh by the change that r²SCAN shows between the two. In HSE06, where we tested it, that leaves an error of about 2 meV per atom in an insulator, and up to 20 in a metal. Where both functionals give a crystal no moments and a gap of over 0.15 eV, and r²SCAN shows that the coarser mesh displaces its structure, that is corrected in the same way."}, "structure": {"cell": {"a": 8.281}, "sites": [["Be", "6c", 0.25, 0.5, 0], ["Mn", "8e", 0.1704, 0.1704, 0.1704], ["Si", "6d", 0.25, 0, 0.5], ["O", "24i", 0.0836, 0.3593, 0.6412], ["S", "2a", 0, 0, 0]], "relaxed_in": "PBE0", "starting_structure": "a calculated one from the Materials Project", "before_relaxation": {"space_group": "P-43n", "cell": {"a": 8.387}, "sites": [["Be", "6c", 0.25, 0.5, 0], ["Mn", "8e", 0.1713, 0.1713, 0.1713], ["Si", "6d", 0.25, 0, 0.5], ["O", "24i", 0.0818, 0.3583, 0.6416], ["S", "2a", 0, 0, 0]]}}, "values": {"volume_Å3_per_atom": 12.34, "density_g_per_cm3": 3.25, "formation_energy_eV_per_atom": -2.574, "band_gap_eV": 5.48, "least_direct_gap_eV": 5.51, "magnetic_order": "antiferromagnetic", "net_spin_moment_μB_per_formula_unit": 0.0, "largest_atomic_spin_moment_μB": 4.11}, "notes_on_the_results": {"notes": ["Relaxed Be₃Mn₄Si₃O₁₂S: space group P-43n, 46 atoms in the primitive cell, 12.34 Å³ per atom, 3.25 g/cm³", "Neighbours: Be has 4 O at 1.63 Å [BeO₄ tetrahedron]. Mn has 3 O at 2.07 Å and 1 S at 2.44 Å [MnO₃S tetrahedron, angles 103 to 116°]. Si has 4 O at 1.63 Å [SiO₄ tetrahedron]. O has 1 Si at 1.63 Å, 1 Be at 1.63 Å and 1 Mn at 2.07 Å. S has 4 Mn at 2.44 Å. The shortest Be–Si distance is 2.93 Å, Be–Mn 3.14 Å, Mn–Si 3.14 Å and Mn–Mn 3.99 Å.", "Formation energy: −2.574 eV per atom, from hcp Be (space group P6_3/mmc), antiferromagnetic δ-Mn (space group Im-3m, not its usual form), Si (space group Fd-3m), O₂ molecules and orthorhombic S₈ (space group Fddd).", "Magnetism: antiferromagnetic, with no net moment. Spins are opposed in 2/3 of the Mn–Mn pairs at 3.99 Å and in 2/3 at 4.54 Å. The spins form alternating (100) layers, 1.3 to 2.8 Å apart. The moments within atomic spheres, whose radii are about 0.4 of each atom's shortest bond and so grow with it, are Mn ±4.11, O ±0.03 μB. r²SCAN searched the magnetic orders from 14 collinear starts, and its best with opposed spins was then relaxed in PBE0, as were parallel spins. In PBE0 it lies 22 meV per Mn below them. In r²SCAN itself, the best order with opposed spins lies 34 meV per Mn below parallel spins.", "r²SCAN had relaxed the crystal to 12.24 Å³ per atom.", "Band gap (PBE0): 5.48 eV, indirect, from M to Γ. The least direct gap is 5.51 eV, at Γ. On this structure r²SCAN's gap is 3.43 eV, and its least direct gap is 3.47 eV."]}, "run_times": {"this_calculation": ["The learned potential PET-OMat, first guess at the structure, which DFT may not use (46 atoms): 10 s on 4 vCPUs (Intel Xeon).", "r²SCAN single point, 4 runs (46 atoms, spin-polarised): from 14 s (2×2×2 k-mesh) to 33 s (3×3×3 k-mesh) on 4 vCPUs (AMD EPYC), summing to 85 s.", "r²SCAN single point, 17 runs (46 atoms, spin-polarised): from 7 s (3×3×3 k-mesh, light settings) to 79 s (5×5×5 k-mesh) on 16 vCPUs, summing to 9.3 min.", "r²SCAN relaxation, 3 runs (46 atoms, 3×3×3 k-mesh, spin-polarised, 5 steps): 26 to 52 s each on 16 vCPUs, summing to 1.8 min.", "PBE0 single point, 2 runs (46 atoms, 2×2×2 k-mesh, spin-polarised): 31 to 47 s each on 16 vCPUs (AMD EPYC).", "PBEsol+U single point, 2 runs (46 atoms, 4 k-points, spin-polarised): 9 to 11 s each on 4 vCPUs (AMD EPYC).", "PBE0 single point, 2 runs (46 atoms, 2×2×2 k-mesh, spin-polarised): 3.9 to 7.2 min each on 16 vCPUs.", "PBE0 relaxation, 2 runs (46 atoms, 2×2×2 k-mesh, spin-polarised, 4 steps): 89 s to 1.7 min each on 16 vCPUs (AMD EPYC).", "r²SCAN single point with band energies, 2 runs (46 atoms, 5×5×5 k-mesh, spin-polarised): 1.8 min (bands at 26 k-points) and 3.2 min (bands at 71 k-points) on 16 vCPUs.", "PBE0 single point with band energies (46 atoms, 3×3×3 k-mesh, bands at 1 k-point, spin-polarised): 2.2 min on 32 vCPUs (Intel Xeon).", "Together these used 9.7 vCPU-hours."]}}